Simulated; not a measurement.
{"formula": "La2FeAl", "space_group": "Cm", "property": "plasma frequency and Fermi velocity", "method": {"name": "r²SCAN", "program": "The DFT code and BoltzTraP2 26.3.1", "known_error": "In our tests on 28 metals, its plasma frequencies missed the measured ones by 13% in the median and were mostly too high, most of all in the magnets Fe and FeSn, at 1.7 and 2.6 times the measured."}, "notes": ["BoltzTraP2 interpolated the bands from 518 irreducible k-points. The sums over the Fermi surface are at 300 K, without spin–orbit coupling. The plasma frequency is Drude's, unscreened. All electrons are taken to have one mean free path λ, which isn't calculated. Correlations that make electrons heavier are left out.", "These are the figures of the magnetic order that is given, and can change much with that order.", "The remaining notes are on the crystal's structure and ground state.", "r²SCAN puts the magnetic metals Cr, Fe and Co too low in energy beside many of their compounds, so one that has been made can seem unstable, most of all where that element is among its competing phases.", "r²SCAN can give a metal moments that are too large, or that the real one lacks, and can choose the wrong order."], "caution": "The crystal's structure or ground state is in some doubt; see the notes after the results.", "structure": {"cell": {"a": 8.334, "b": 3.625, "c": 7.726, "beta": 106.78}, "sites": [["La", "2a", 0, 0, 0], ["La", "2a", 0.1466, 0, 0.5516], ["Fe", "2a", 0.4744, 0, 0.2713], ["Al", "2a", 0.7743, 0, 0.2785]], "relaxed_in": "r²SCAN", "starting_structure": "a calculated one from the Alexandria database"}, "values": {"plasma_frequency_eV": 2.33, "rms_fermi_velocity_1e5_m_per_s": 3.58, "resistivity_times_mean_free_path_1e-16_ohm_m2": 34.5, "lowest_plasma_frequency_eV": 1.78, "highest_plasma_frequency_eV": 2.88, "resistivity_times_mean_free_path_along_best_axis_1e-16_ohm_m2": 23.2, "resistivity_times_mean_free_path_along_worst_axis_1e-16_ohm_m2": 50.7, "spin_polarisation_of_current_percent": 27}, "ground_state": {"method": "r²SCAN", "program": "dft", "energy_above_hull_meV_per_atom": 230, "magnetic_order": "ferromagnetic", "kind_of_order_is_decided_in_this_method": false}, "notes_on_the_results": {"notes": ["The plasma frequency is 2.88 eV along b, 2.19 at 8° from the normal to the ab plane and 1.78 at 8° from a, with a root mean square of 2.33.", "The resistivity times λ is 23.2 × 10⁻¹⁶ Ω m² along b, 41.6 at 3° from c and 50.7 at 3° from the normal to the bc plane, with a harmonic mean of 34.5.", "The mean plasma frequency is 1.86 eV for the majority spin and 1.40 eV for the minority spin, which add in squares. In these sums the two spins have 0.29 and 0.16 states per eV and atom, with root-mean-square velocities of 3.56 and 3.61 × 10⁵ m/s. With one relaxation time, the current's spin polarisation is 27%, in favour of the majority spin.", "The remaining notes are on the crystal's structure and ground state.", "The magnetic order is undecided, since the lowest states are too close to rank with confidence."]}, "run_times": {"this_property": ["r²SCAN single point with band energies, 3 runs (4 atoms, 2,304 k-points, spin-polarised): from 47 s (bands at 184 k-points) to 2.9 min (bands at 320 k-points) on 16 vCPUs, summing to 4.5 min.", "BoltzTraP2, band interpolation and Boltzmann transport, 2 runs (4 atoms): 5 s (7 bands, 184 irreducible k-points) and 5 s (6 bands, 518 irreducible k-points) on 4 vCPUs (AMD EPYC).", "Together these used 73 vCPU-minutes."]}}